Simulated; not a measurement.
{"formula": "BiNiTeO6", "space_group": "P-31c", "property": "magnetic moments under pressure", "method": {"name": "r²SCAN+U (U = 2.4 eV on Ni), from cells of slightly less and more volume with the shape and atoms relaxed, at 0 K", "program": "dft", "known_error": "In our tests of r²SCAN on three strongly magnetic metals, the net moment's fall with pressure was within 12% of the measured one in two of them, but three times too small in YFe₂, and in 29 crystals whose d ln m/d ln V was 1 or more, another meta-GGA found no magnetic order in half, and typically differed by a factor of two in the rest."}, "notes": ["The values leave out spin–orbit coupling.", "The remaining notes are on the crystal's structure and ground state.", "r²SCAN+U can choose the wrong magnetic order, or give one to a crystal that really has none."], "caution": "Some of these results are doubtful; see the notes after them.", "values": {"log_moment_slope_with_log_volume": -0.87, "hydrostatic_bulk_modulus_GPa": 132}, "structure": {"cell": {"a": 5.146, "c": 9.828}, "sites": [["Bi", "2b", 0, 0, 0], ["Ni", "2c", "1/3", "2/3", 0.25], ["Te", "2d", "2/3", "1/3", 0.25], ["O", "12i", 0.0077, 0.3698, 0.6408]], "relaxed_in": "r²SCAN+U (U = 2.4 eV on Ni)", "starting_structure": "a calculated one from the Alexandria database"}, "ground_state": {"method": "r²SCAN+U", "program": "dft", "energy_above_hull_meV_per_atom": 8, "magnetic_order": "ferromagnetic"}, "notes_on_the_results": {"notes": ["With 2% less and more volume (steps of 0.02 in ln V), and the shape and atoms relaxed, in the same magnetic order, the pressure changes by +2.73 and −2.55 GPa, which is a bulk modulus of 132 GPa. Each 1% of volume changes a by 0.19% and c by 0.62%.", "The integral of the spin density's size, which is 0.22 μB per atom, changes by +2.08% when squeezed and by −1.40% when stretched, so d ln m/d ln V is −0.87. The net moment doesn't change.", "Its elastic constants didn't settle whether the structure is mechanically stable, and these results are for it with its symmetry kept.", "The remaining notes are on the crystal's structure and ground state.", "The crystal comes out as a metal with its U, which suits insulators: a U favours moments, and an order of charges or orbitals that would open a gap can be missed."]}, "run_times": {"this_property": ["r²SCAN+U relaxation in a fixed cell, 7 runs (18 atoms, 500 k-points, spin-polarised): from 21 s (1 step) to 42 s (3 steps) on 16 vCPUs (AMD EPYC), summing to 3.7 min."]}}